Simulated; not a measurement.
{"property": "core-level binding energies and their shifts (XPS)", "surface": "bare Mo(110)", "species": "iPrOH (isopropanol), adsorbed whole. Its O is bonded to 2 Mo of the surface.", "structure_from": "r²SCAN+rVV10 in our DFT code relaxed it, after a search with a learned potential. It's the lowest structure found in which the adsorbate stays whole, and its reactions, which may lead lower, weren't searched for. In that functional it lies at -1.20 eV from the clean slab and the free adsorbate.", "series": ["Core levels after adsorption of water and the alcohols, ROH, on bare Mo(110), changing the group R", "Core levels after adsorption of iPrOH on the close-packed faces of bare metals, changing the metal", "Core levels after adsorption of iPrOH on the metals, nitrides and oxides that meet in selective deposition, changing the surface"], "slab": "The slab was cut from the bulk crystal, with 4 atomic layers. The lowest 2 are held at the bulk's places. Here its cell has 64 Mo, 3 C, O and 8 H in all, on 1.12 nm², which makes 0.89 of the added species per nm².", "definition": "A binding energy is the energy that takes one electron out of that atom's core shell, with the other electrons relaxed and the nuclei held, as in the main line of an X-ray photoelectron spectrum (XPS). It counts from the Fermi level. For a shift from a gas, the clean face's work function is added. A shift is this line less the other, so that a positive one is a higher binding energy. Its initial-state part is the change in the depth of the shell's Kohn–Sham level without a hole, and its final-state part is the rest, which is negative where the hole is better screened. Satellites, multiplets and vibrations are left out.", "method": "Plane-wave PAW DFT in VASP 6.6.1, in r²SCAN, RPBE and PBEsol, all on that one structure, with a cutoff of 450 eV, real-space projectors, Gaussian smearing of 0.15 eV, a Γ-centred 3×3 mesh, and the Coulomb kernel cut off across the vacuum. The PAW files are Mo_sv, C, O and H. Each energy is the difference of two self-consistent total energies, with and without the hole (ΔSCF). The hole is spherical and has no spin, and the rest of the core is frozen. The runs have no spin. The electron goes to the Fermi level. Our own classical correction, for a charge and its mirror image with the calculated dipole, takes out the repulsion of the hole's periodic images. Charges are Bader's, from critic2, and count the hole's own. They're only a rough guide to a shift, since a hole makes its atom's basin swell, and the border between two atoms of one element moves easily. So a species' gain of Bader electrons overstates what the hole draws from the slab, most of all where its atom is bonded to the surface. A bond here is a distance within about 0.4 Å of the sum of two covalent radii.", "scale": "The calculation gives only differences, so each functional is made to match one measured line of each element, which no shift depends on: O 1s at 539.9 eV in H2O gas (as given by Ozaki et al., 2016); C 1s at 290.84 eV in CH4 gas (as given by Wang and Chong, 2025); Mo 3d5/2 at 227.9 eV from the Fermi level in molybdenum (as given by the X-Ray Data Booklet).", "known_errors": "Our lab check was on faces of metals, clean and with atoms or small molecules. r²SCAN missed 19 measured shifts of the substrate's own top atoms by 0.07 eV on average, or 20% of their mean size (RPBE by 0.06 eV and PBEsol by 0.06 eV), and by 0.1 at most, and had the right sign in 15 of the 15 of 0.2 eV or more. It missed 34 binding energies by 0.20 eV on average, or 0.05% (RPBE by 0.26 eV and PBEsol by 0.27 eV), and by 0.7 at most. In a change of those from one species or surface to another it missed by 0.29 eV, or 23% of the changes' mean size. That met our own marks. On the molecules by which we chose the PAW files, r²SCAN's shifts differed on average from those of all-electron PySCF, whose whole core relaxes, by 0.03 eV for O (2%; 8 molecules; 0.05 eV in the final-state part alone), 0.05 eV for C (1%; 10 molecules; 0.03 eV in the final-state part alone) and 0.17 eV for Mo (3%; 4 molecules; 0.04 eV in the final-state part alone). In tests on Al, Cu or Ru, a line moved by 0.02 eV on average and 0.07 at most with the holes twice as far apart, at the same coverage (6 holes, in PBEsol); by 0.01 eV on average and 0.02 at most with a finer k-mesh (6 holes, in PBEsol); by 0.04 eV on average and 0.14 at most with a cutoff of 600 eV and exact projectors (6 holes, in r²SCAN). At the top of a tall species the holes' distance moved one by 0.11 eV. No thicker slab of a metal was tested. No shift of a surface species from a free molecule was checked against measurements, and such a one also has the error of the face's vacuum level. The lines are for this coverage, and include the field of the species in the other cells. In three PBEsol tests outside metals, a quarter of the coverage moved a line by 0.14 to 0.37 eV, or 14 to 27% of the species' change to the vacuum level. A line also depends on its structure: bonds 0.02 Å shorter moved one molecule's Hf 4f by 0.22 eV.", "substrate": {"about": "Its own lines are of a hole in a supercell of 64 atoms of the bulk crystal, at the slab's calculated lattice. The scales' crystals have lattices of their own, so even a pure metal's line can differ a little from the one that sets its scale.", "binding_energy_eV": {"Mo 3d5/2": {"r²SCAN": 227.9, "RPBE": 227.9, "PBEsol": 227.9}}, "clean_face's_work_function_eV": {"r²SCAN": 4.63, "RPBE": 4.45, "PBEsol": 4.74}, "work_function_with_the_species_in_r²SCAN_eV": 3.62}, "lines": [{"line": "O 1s", "atom": "O1", "which_is": "O in iPrOH, bonded to H and C, and to 2 Mo of the surface", "atoms_like_it_with_itself": 1, "bond_lengths_ang": {"H": [0.97], "C": [1.49], "surface Mo": [2.35, 2.38]}, "height_over_the_clean_face's_outermost_heavy_atom_ang": 2.0, "binding_energy_eV": {"r²SCAN": 533.73, "RPBE": 533.68, "PBEsol": 533.74}, "shifts": [{"from": "free iPrOH's O bonded to H and C", "eV": {"r²SCAN": -0.13, "RPBE": -0.33, "PBEsol": -0.08}, "initial-state_part_in_r²SCAN_eV": 3.4, "final-state_part_in_r²SCAN_eV": -3.53}], "in_r²SCAN": {"bader_charge_without_and_with_the_hole_e": [-1.24, -0.89], "species'_gain_of_bader_electrons_with_the_hole": 0.53, "correction_for_the_hole's_images_already_included_eV": -0.01}}, {"line": "C 1s", "atom": "C2", "which_is": "C in iPrOH, bonded to H, O and 2 C", "atoms_like_it_with_itself": 1, "bond_lengths_ang": {"H": [1.1], "O": [1.49], "C": [1.51, 1.51]}, "height_over_the_clean_face's_outermost_heavy_atom_ang": 3.1, "binding_energy_eV": {"r²SCAN": 286.83, "RPBE": 286.71, "PBEsol": 286.7}, "shifts": [{"from": "free iPrOH's C bonded to H, O and 2 C", "eV": {"r²SCAN": -0.79, "RPBE": -1.01, "PBEsol": -0.86}, "initial-state_part_in_r²SCAN_eV": 1.9, "final-state_part_in_r²SCAN_eV": -2.69}], "in_r²SCAN": {"bader_charge_without_and_with_the_hole_e": [0.38, -0.67], "species'_gain_of_bader_electrons_with_the_hole": 0.53, "correction_for_the_hole's_images_already_included_eV": -0.04}}, {"line": "C 1s", "atom": "C3", "which_is": "C in iPrOH, bonded to 3 H and C", "atoms_like_it_with_itself": 2, "bond_lengths_ang": {"H": [1.09, 1.09, 1.09], "C": [1.51]}, "height_over_the_clean_face's_outermost_heavy_atom_ang": 3.9, "doubt": "With a hole in every cell the work function is under 2 eV, so the species probably draws too many electrons. In one such test, putting the holes twice as far apart cut those by 30%, and the line by 0.11 eV.", "binding_energy_eV": {"r²SCAN": 285.56, "RPBE": 285.57, "PBEsol": 285.44}, "shifts": [{"from": "free iPrOH's C bonded to 3 H and C (the mean of 2 such atoms, at 290.64 eV in r²SCAN, which lie from 290.56 to 290.73)", "eV": {"r²SCAN": -0.45, "RPBE": -0.61, "PBEsol": -0.5}, "initial-state_part_in_r²SCAN_eV": 1.5, "final-state_part_in_r²SCAN_eV": -1.95}], "in_r²SCAN": {"bader_charge_without_and_with_the_hole_e": [0.07, -1.12], "species'_gain_of_bader_electrons_with_the_hole": 0.38, "correction_for_the_hole's_images_already_included_eV": -0.12}}, {"line": "Mo 3d5/2", "atom": "Mo4", "which_is": "surface Mo bonded to 10 Mo, and to O of the species", "atoms_like_it_with_itself": 2, "bond_lengths_ang": {"Mo": "2.67 to 3.18", "species O": [2.38]}, "height_over_the_clean_face's_outermost_heavy_atom_ang": 0.1, "binding_energy_eV": {"r²SCAN": 227.81, "RPBE": 227.78, "PBEsol": 227.8}, "shifts": [{"from": "the substrate's own line", "eV": {"r²SCAN": -0.09, "RPBE": -0.11, "PBEsol": -0.1}, "initial-state_part_in_r²SCAN_eV": 0.05, "final-state_part_in_r²SCAN_eV": -0.14}], "in_r²SCAN": {"bader_charge_without_and_with_the_hole_e": [0.1, -0.32], "correction_for_the_hole's_images_already_included_eV": 0.0}}], "agreement_of_the_functionals": {"shifts_whose_sign_they_agree_on": 2, "shifts_whose_sign_they_disagree_on": 0, "other_shifts_within_0.1_eV_of_zero_in_one_or_more": 2, "their_mean_span": "0.16 eV, or 44% of the shifts' mean size"}, "clean_face's_top_atoms'_binding_energies_in_r²SCAN_eV": ["Mo bonded to 10 Mo, 0.0 Å deep: 227.71", "Mo bonded to 14 Mo, 2.1 Å deep: 228.03"], "structure": {"about": "In Å, with z along the outward normal. The atoms with lines are numbered, and the rest of the species and the slab's nearest atoms follow.", "cell_ang": [[10.891, 0.0, 0.0], [-3.63, 10.268, 0.0], [0.0, 0.0, 22.0]], "atoms": ["O1 0.00 0.00 0.00", "C2 -0.89 -0.33 1.15", "C3 -1.16 0.94 1.91", "Mo4 -0.55 1.29 -1.92", "C -0.26 -1.44 1.94", "H -0.24 1.33 2.35", "H -1.59 1.70 1.26", "H -1.87 0.74 2.72", "H -1.80 -0.67 0.64", "H -0.07 -2.31 1.30", "H 0.67 -1.12 2.40", "H -0.94 -1.75 2.74", "H 0.89 0.23 0.33", "Mo 0.45 -1.27 -1.93", "Mo -1.40 0.02 -4.10", "Mo -1.40 3.84 -1.97", "Mo -3.24 1.29 -1.98", "Mo 0.40 2.59 -4.11", "Mo -2.35 -1.29 -2.02", "Mo 2.27 1.33 -2.03", "Mo -2.31 2.58 -4.11", "Mo 1.31 0.01 -4.10", "Mo 1.32 3.87 -1.96", "Mo 3.14 -1.26 -1.97"]}, "run_times": ["the ground state of a slab in VASP, in PBEsol and then RPBE and then r²SCAN (76 atoms): 3,165 s on 16 vCPUs (AMD EPYC).", "a core hole of a slab in VASP, in PBEsol and then RPBE and then r²SCAN, 4 runs (76 atoms): 2,017 to 3,926 s each on 16 vCPUs (AMD EPYC, Intel Xeon)."]}